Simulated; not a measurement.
{"formula": "BaSnTeO6", "space_group": "P312", "property": "phonon spectrum", "method": {"name": "harmonic phonons by finite displacements in r²SCAN", "program": "The DFT code for the forces and phonopy 4.13 for the dynamical matrices, with our own scripts for the force constants, their interpolation and the sums", "known_error": "In our tests of r²SCAN on insulators without moments, the highest optical frequency at Γ, without any longitudinal shift, was typically 1.3% from the measured one (91 crystals) and the entropy at 298 K 1.2% (62), with nine in ten within about 6 and 4%, but one soft polar mode was 30% too low. Those tests had phonopy's usual interpolation, and not this one, which hasn't been tested against measurement. It's least sure for the softest sound waves, which it can make too stiff or too soft, and so for the displacements, above all in layers, chains or molecules."}, "notes": ["The force constants are from frozen waves at 4 distinct wavevectors, on a superlattice that is at least 10 Å across.", "The LO–TO splitting is from Born charges and ε∞ found by perturbation theory with r²SCAN.", "The optical frequencies at Γ are without the shift of the longitudinal modes.", "The sums over the modes are given whether or not the crystal survives to each temperature, and leave out anharmonicity and thermal expansion.", "An instability between the calculated wavevectors could be missed, as could a weak one to a uniform strain.", "The Debye temperature is that of a Debye spectrum with the same mean frequency, and can lie far from the usual one, which rests on the sound waves.", "The values leave out spin–orbit coupling.", "The remaining notes are on the crystal's structure and ground state.", "The gap in r²SCAN is typically 20 to 30% too narrow, by our tests."], "values": {"has_imaginary_modes": false, "highest_frequency_cm-1": 695, "optical_frequencies_at_gamma_cm-1": [92, 92, 112, 144, 197, 197, 255, 281, 282, 282, 323, 323, 457, 457, 521, 521, 549, 557, 557, 620, 627, 656, 656, 682], "highest_longitudinal_frequency_at_gamma_cm-1": 695, "frequencies_at_zone_boundary_cm-1": {"L": [41, 65, 80, 101, 111, 123, 183, 201, 206, 227, 244, 250, 269, 341, 362, 464, 490, 521, 549, 558, 594, 597, 613, 634, 657, 667, 684], "A": [55, 55, 77, 77, 89, 146, 147, 189, 189, 261, 270, 282, 282, 326, 326, 456, 456, 526, 526, 563, 563, 583, 627, 650, 650, 681, 691], "M": [56, 61, 84, 99, 107, 120, 189, 199, 214, 231, 245, 249, 270, 337, 358, 472, 488, 520, 528, 581, 583, 602, 609, 635, 652, 682, 686]}, "dispersion_cm-1": {"(ζ, 0, 0)": {"ζ = 0": [0, 0, 0, 92, 107, 112, 144, 197, 199, 255, 281, 281, 302, 323, 340, 457, 465, 521, 549, 556, 557, 620, 627, 631, 656, 682, 695], "ζ = 1/4*": [36, 58, 83, 87, 110, 121, 138, 198, 204, 248, 263, 280, 280, 329, 350, 469, 472, 521, 538, 566, 567, 615, 620, 634, 654, 682, 691], "ζ = 1/2": [56, 61, 84, 99, 107, 120, 189, 199, 214, 231, 245, 249, 270, 337, 358, 472, 488, 520, 528, 581, 583, 602, 609, 635, 652, 682, 686]}, "(ζ, ζ, 0)": {"ζ = 0": [0, 0, 0, 92, 107, 112, 144, 197, 199, 255, 281, 281, 302, 323, 340, 457, 465, 521, 549, 556, 557, 620, 627, 631, 656, 682, 695], "ζ = 1/3*": [67, 69, 101, 105, 106, 119, 184, 192, 196, 235, 240, 270, 276, 316, 364, 472, 495, 521, 526, 587, 590, 591, 609, 635, 662, 669, 685], "ζ = 1/2": [56, 61, 84, 99, 107, 120, 189, 199, 214, 231, 245, 249, 270, 337, 358, 472, 488, 520, 528, 581, 583, 602, 609, 635, 652, 682, 686]}, "(0, 0, ζ)": {"ζ = 0": [0, 0, 0, 92, 92, 143, 156, 197, 197, 258, 281, 281, 281, 323, 323, 457, 457, 521, 521, 557, 557, 581, 627, 656, 656, 682, 691], "ζ = 1/4*": [34, 35, 59, 86, 88, 145, 153, 192, 195, 258, 277, 280, 283, 324, 325, 456, 458, 523, 524, 559, 561, 582, 627, 653, 654, 681, 690], "ζ = 1/2": [55, 55, 77, 77, 89, 146, 147, 189, 189, 261, 270, 282, 282, 326, 326, 456, 456, 526, 526, 563, 563, 583, 627, 650, 650, 681, 691]}}, "density_of_states": {"bin_width_cm-1": 40, "percent_of_modes": [1, 9, 10, 5, 6, 6, 10, 2, 6, 2, 0, 5, 2, 8, 9, 8, 7, 5]}, "mean_frequency_cm-1": 364, "mean_frequency_by_element_cm-1": {"Ba": 93, "Sn": 211, "Te": 255, "O": 453}, "debye_temperature_of_the_mean_frequency_K": 698, "widest_gap_cm-1": 85, "branch_groups": [{"branches": 9, "range_cm-1": [0, 214], "kinetic_energy_percent": {"Ba": 33, "O": 31, "Sn": 20, "Te": 17}}, {"branches": 4, "range_cm-1": [223, 302], "kinetic_energy_percent": {"O": 65, "Sn": 20, "Te": 14}}, {"branches": 2, "range_cm-1": [316, 371], "kinetic_energy_percent": {"O": 73, "Te": 19}}, {"branches": 2, "range_cm-1": [456, 495], "kinetic_energy_percent": {"O": 92}}, {"branches": 10, "range_cm-1": [520, 695], "kinetic_energy_percent": {"O": 93}}], "zero_point_energy_meV_per_atom": 67.7, "vibrational_free_energy_meV_per_atom": {"50 K": 67, "100 K": 65, "200 K": 55, "298 K": 37, "600 K": -53, "1000 K": -228}, "vibrational_entropy_J_per_K_mol_atoms": {"50 K": 2.1, "100 K": 6.2, "200 K": 14.1, "298 K": 20.8, "600 K": 35.6, "1000 K": 47.7}, "isochoric_heat_capacity_J_per_K_mol_atoms": {"50 K": 3.9, "100 K": 8.3, "200 K": 14.8, "298 K": 18.7, "600 K": 23.0, "1000 K": 24.2}, "isochoric_specific_heat_at_298_K_J_per_g_K": 0.351, "mean_on_site_force_constant_N_per_m": {"Ba": 84, "Sn": 442, "Te": 735, "O": 226}, "rms_displacement_along_one_axis_at_298_K_Å": {"Ba": 0.094, "Sn": 0.073, "Te": 0.069, "O": 0.094}, "rms_displacement_along_one_axis_at_0_K_Å": {"Ba": 0.039, "Sn": 0.032, "Te": 0.03, "O": 0.057}, "rms_displacement_by_axis_at_298_K_Å": {"Ba": {"c": 0.079, "perpendicular to c": 0.101}, "Sn": {"c": 0.087, "perpendicular to c": 0.065}, "Te": {"c": 0.08, "perpendicular to c": 0.062}, "O": {"c": 0.099, "perpendicular to c": 0.091}}}, "structure": {"cell": {"a": 5.352, "c": 5.778}, "sites": [["Ba", "1a", 0, 0, 0], ["Sn", "1d", "1/3", "2/3", 0.5], ["Te", "1f", "2/3", "1/3", 0.5], ["O", "6l", 0.3922, 0.0184, 0.6927]], "relaxed_in": "r²SCAN", "starting_structure": "a calculated one, made by putting other elements into a structure from the Materials Project or the Crystallography Open Database and relaxing it with the learned potential PET-OMat"}, "ground_state": {"method": "r²SCAN", "program": "dft", "energy_above_hull_meV_per_atom": 0, "magnetic_order": "none"}, "notes_on_the_results": {"notes": ["For the interpolation, each force constant, apart from the dipoles' part, which is summed by Ewald's method, is shared among its pair's periodic images, with weights that fall as the seventh power of their distance, and the shares are then adjusted to meet Born and Huang's conditions of rotational invariance and zero stress. That leaves the modes at the superlattice's own wavevectors as they were calculated.", "The zone's boundary is listed only where a wave doubles the cell. The softest mode there has 51% of its kinetic energy on Ba, 17% on Sn, 16% on O and 15% on Te, and moves the atoms mostly perpendicular to c. Ba moves furthest.", "The dispersion's lines are in the reciprocal axes of the conventional cell, and run from Γ up to the wave that doubles the primitive cell. A point with * is interpolated, which is least sure for the lowest branches, and can make a real mode imaginary, or an imaginary one real. At ζ = 0 the longitudinal modes have their shift for that direction."]}, "run_times": {"this_property": ["r²SCAN single point, 47 runs: from 15 s (9 atoms, 96 k-points) to 30 s (18 atoms, 48 k-points) on 4 vCPUs (AMD EPYC), summing to 19 min.", "r²SCAN DFPT permittivity and Born charges with their ground state (9 atoms, 81 k-points, further k-points of its own for the field's response): 22 s on 4 vCPUs (AMD EPYC).", "phonopy, phonon spectrum and thermal properties from given force constants (9 atoms): 2 s on 4 vCPUs (Intel Xeon).", "phonopy, phonon spectrum and thermal properties from given force constants (9 atoms): 16 s on 1 vCPU (Intel Xeon).", "phonopy, phonon density of states from given force constants (9 atoms): 6 s on 1 vCPU (Intel Xeon).", "phonopy, phonon dispersion from given force constants (9 atoms): 1 s on 1 vCPU (Intel Xeon).", "Together these used 77 vCPU-minutes."]}}